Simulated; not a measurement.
{"formula": "Ca3V2O7", "space_group": "Cm", "property": "surface energy and band edges", "of": {"face": "(0 0 1)", "terminations": ["2 O, with 2 Ca at 1.03 Å and V2O at 1.15 Å beneath it as cut", "2 O, with Ca at 1.01 Å and V2O3 at 1.18 Å beneath it as cut"]}, "method": {"name": "r²SCAN+U (U = 1 eV on V) on a slab", "program": "dft"}, "notes": ["The slab's two sides differ, so its energy and stress are their means, and any pair of numbers is in the order of the terminations.", "In the slab, the orbitals that have a U started from the crystal's own filling. The free atoms were slightly shaken. The outer ions' other fillings weren't searched, and one may lie lower.", "The slab is bare and stoichiometric. A learned potential (PET-OMat) chose its cut and starting positions, from which r²SCAN+U relaxed it, with its middle held.", "The remaining notes are on the crystal's structure and ground state.", "r²SCAN+U can choose the wrong magnetic order, or give one to a crystal that really has none.", "A U can give moments to a compound with one d electron that really has none, as it does the metal SrVO₃, and VO₂, whose ions really pair.", "With a U, an order of the d orbitals can distort a crystal far more than it really does."], "caution": "Some of these results are doubtful; see the notes after them.", "structure": {"cell": {"a": 5.411, "b": 18.912, "c": 5.417, "beta": 90.22}, "sites": [["Ca", "2a", 0, 0, 0], ["Ca", "2a", 0.4849, 0, 0.5], ["Ca", "4b", 0.0009, 0.1842, 0.9362], ["Ca", "4b", 0.4817, 0.1842, 0.437], ["V", "4b", 0.4898, 0.4004, 0.4639], ["V", "4b", 0.4927, 0.0995, 0.9646], ["O", "2a", 0.5592, 0, 0.9599], ["O", "2a", 0.9251, 0, 0.4533], ["O", "4b", 0.0533, 0.1968, 0.4838], ["O", "4b", 0.2111, 0.389, 0.6862], ["O", "4b", 0.2122, 0.0846, 0.7478], ["O", "4b", 0.272, 0.085, 0.2475], ["O", "4b", 0.2737, 0.3897, 0.186], ["O", "4b", 0.4317, 0.1967, 0.978]], "relaxed_in": "r²SCAN+U (U = 1 eV on V)", "starting_structure": "a calculated one from the Materials Project", "slab": {"atoms": 96, "thickness_A": 10.8, "surface_cell": {"a": 9.84, "b": 10.82, "gamma": 106.0}}}, "values": {"mean_surface_energy_J_per_m2": null, "ionisation_energy_eV": null, "electron_affinity_eV": null}, "ground_state": {"method": "r²SCAN+U", "program": "dft", "energy_above_hull_meV_per_atom": 13, "magnetic_order": "antiferromagnetic"}, "notes_on_the_results": {"notes": ["The slab, or the cell that it's set against, may not have kept the crystal's state of spins and orbitals. So its figures are unreliable, and none is given as a value.", "The cut breaks 15.6 Ca–O (2.49 to 2.95 Å) and 7.8 V–O (1.91 to 1.97 Å) bonds per nm², besides 11.7 Ca–O (2.92 to 3.12 Å) contacts, for the two new faces together.", "The remaining notes are on the crystal's structure and ground state.", "The crystal's structure is within 0.1 Å of space group Cmc2_1.", "The crystal's relaxation began in space group Cmc2_1 with 24 atoms in the primitive cell, and didn't keep that symmetry."], "on_the_method": {"known_error": "None applies, since it gives no value."}}, "run_times": {"this_property": ["The learned potential PET-OMat, first guess at the structure, which DFT may not use (48 atoms): 9 s on 4 vCPUs (Intel Xeon).", "The learned potential PET-OMat, screening and relaxations of candidate slabs, 4 runs: from 2.1 min (at most 96 atoms, 1 face) to 5.7 min (at most 200 atoms, 6 faces) on 16 vCPUs (Intel Xeon), summing to 13 min.", "r²SCAN+U relaxation in a fixed cell, 6 runs (spin-polarised): from 7.5 min (48 atoms, 63 k-points, 9 steps) to 19 min (96 atoms, 9 k-points, cell with vacuum, 10 steps) on 16 vCPUs (AMD EPYC), summing to 79 min.", "r²SCAN+U single point, 10 runs (spin-polarised): from 67 s (48 atoms, 63 k-points) to 23 min (144 atoms, 9 k-points, cell with vacuum) on 16 vCPUs (AMD EPYC), summing to 72 min.", "r²SCAN+U single point, 2 runs (144 atoms, 30 k-points, spin-polarised, cell with vacuum): 17 to 45 min each on 32 vCPUs (AMD EPYC).", "r²SCAN+U single point with band energies, 2 runs (48 atoms, bands at 1 k-point, spin-polarised): 25 s (18 k-points) and 38 s (40 k-points) on 16 vCPUs (AMD EPYC).", "HSE06 single point (48 atoms, 18 k-points, spin-polarised): 84 s on 32 vCPUs (AMD EPYC).", "Together these used 78 vCPU-hours.", "These runs were for 4 cuts of its faces together."]}}